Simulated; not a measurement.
{"material": "amorphous SiO₂/largely crystalline HfO₂ with an oxide layer of 75% Nd and 25% Sm", "family": "dipole layers between amorphous silica and largely crystalline hafnia", "design": {"dopant": "Sm", "codopant": "Nd", "share": 75}, "added_cations_1e14_per_cm2": {"Nd": 5.44, "Sm": 1.81}, "method": "Learned potentials made this structure. NEP89 quenched the two films, and PET-MAD relaxed them, and then, with every mass set to 25 u, melted the middle of the stack at 5000 K, held it at 3200 K for 4.5 ps, cooled it to 1400 K in 9 ps and then to 100 K, and relaxed it. r²SCAN in our DFT code at 500 eV (PAW, Γ point, dipole correction) then relaxed it for up to 12 steps, towards 0.12 eV/Å. Atoms tagged 0 stayed where the potentials put them, and those tagged 2 moved as one body. The undoped stacks' and crystalline oxides' values were calculated beforehand in our DFT code, with the same PAW files. A threshold shift is the vacuum step of a blank, which is the same stack with a layer of HfO₂, less this stack's. The learned potential is poor for open 4f shells, so it melted La in place of Nd, and only the DFT relaxation tells the two apart. There Nd is trivalent, with its 4f electrons held in the core, so their levels are left out of the gap. The learned potential is poor for open 4f shells, so it melted Y in place of Sm, and only the DFT relaxation tells the two apart. There Sm is trivalent, with its 4f electrons held in the core, so their levels are left out of the gap.", "check_against_measurements": "This method missed its check: for six elements, differences between mean shifts were 0.32 V off, where 0.25 was allowed and predicting no change gives 0.44. That supports a large change's direction, and not its size. The other quantities are unchecked. No measured shift was compared for Nd. No measured shift was compared for Sm.", "limits": "There is no silicon channel, gate metal or fixed charge, and the layer was put at the interface by hand. The potentials have no explicit long-range electrostatics. PET-MAD's energies favour large dipoles more than r²SCAN's do, so it probably exaggerates differences between layers. The slab's free faces can set its gap. The melt's height is fixed by an assumed volume for each oxide, which the added thickness mostly repeats.", "note": "This is one small glass. Its step scatters from glass to glass by 0.6 to 1.2 V, depending on the layer, so only the mean of many is a prediction. A state's shares are as our DFT code divides it among the atoms, and another division would give other shares.", "caution": "Some of these results are doubtful; see the notes after them.", "zero_of_the_shifts": "The blank only adds HfO₂ to HfO₂, which should shift nothing, yet its vacuum step lies 0.26 ± 0.05 V from that of the stack with no layer, for an unknown cause. So the zero of these shifts is unsure by about that much, and those from the blank were mostly more negative than the measured ones.", "threshold_shift_of_all_cells_V": {"mean": -0.48, "standard_error": 0.07, "cells": 128, "mean_from_the_stack_with_no_layer": -0.215}, "r2SCAN": {"vacuum_step_hafnia_less_silica_eV": -1.064, "slab_gap_eV": 4.363, "highest_filled_state_shares": {"O": 0.95, "Si": 0.01, "Hf": 0.02, "Sm": 0.01, "Nd": 0.02}, "lowest_empty_state_shares": {"O": 0.56, "Si": 0.02, "Hf": 0.19, "Sm": 0.03, "Nd": 0.2}, "threshold_shift_V": -0.596, "largest_force_left_eV_per_angstrom": 0.081, "dopants": {"Nd": {"effective_coordination_number": 5.29, "oxygen_bond_angstrom": 2.387, "share_of_its_oxygens_on_Si": 0.4, "share_of_its_oxygens_on_Hf": 0.67}, "Sm": {"effective_coordination_number": 5.79, "oxygen_bond_angstrom": 2.35, "share_of_its_oxygens_on_Si": 0.25, "share_of_its_oxygens_on_Hf": 1.0}}, "Si_O_Si_bridges": 41, "oxygens_on_one_Si": 14, "O_O_bonds": 0}, "structure_from_the_learned_potentials": {"cell_angstrom": [10.5, 10.5, 29.0], "elements": "O O O O O O Si O O O O Si O Si O O O O O O Si Si O O O Si O O Si Si O O Si O O O Si Si O O O Si O Si O Si O O O O O Si Si Si O O Si Si O Si O Si O Si O O O Si O O O Si O Hf Hf O O Hf O Hf Hf O O Hf O O Hf O O O O O Hf Hf Hf O O O O O O Hf O Hf O O O Hf O Hf O Hf Hf Hf O O Hf O O O O O O Hf O O O O O O O O Hf O O O Hf Hf O O Hf Hf O O O O Sm Nd O O O Nd O Nd O O Sm O O Nd O O Nd Nd", "tags": "01110010100100101010101110010100001011001011010001100111001001001101110112221122112222222111111122212222122211122111112121111222112112212122211111111111111111111111", "positions_angstrom": [[5.513, 0.102, 5.33], [9.466, 0.544, 9.498], [10.324, 6.603, 12.128], [6.495, 7.401, 10.209], [1.048, 9.253, 6.093], [4.401, 6.578, 8.218], [4.339, 3.786, 9.45], [0.268, 1.223, 5.288], [7.11, 2.224, 11.536], [9.171, 1.807, 7.274], [7.974, 6.078, 5.16], [2.738, 7.146, 15.223], [6.774, 4.021, 6.139], [9.333, 6.546, 7.902], [10.352, 0.113, 11.877], [2.059, 8.61, 8.407], [7.925, 9.41, 11.353], [5.366, 3.629, 8.22], [9.656, 6.315, 9.488], [2.837, 3.448, 8.78], [5.238, 7.629, 9.171], [8.251, 4.642, 5.939], [4.426, 5.112, 10.328], [7.881, 7.269, 12.773], [6.488, 2.989, 14.074], [6.03, 10.327, 8.344], [4.247, 4.987, 6.176], [6.192, 0.38, 9.859], [10.263, 1.562, 8.427], [2.443, 8.499, 9.925], [8.074, 7.434, 7.347], [4.642, 2.486, 5.921], [9.298, 1.867, 5.654], [9.106, 3.44, 5.217], [4.164, 4.178, 13.107], [2.879, 0.58, 5.828], [5.756, 1.454, 11.034], [0.03, 7.096, 10.633], [4.71, 0.629, 7.803], [7.489, 8.835, 5.233], [2.184, 0.464, 13.139], [4.408, 0.924, 6.213], [1.7, 7.167, 10.504], [1.458, 0.415, 11.722], [7.22, 0.104, 7.29], [7.589, 3.036, 12.872], [5.75, 8.758, 8.106], [9.016, 5.047, 7.328], [2.831, 7.26, 6.272], [1.91, 1.866, 11.014], [2.115, 9.804, 10.76], [1.318, 0.357, 6.209], [1.547, 7.996, 6.999], [1.678, 3.198, 9.952], [1.686, 2.914, 13.792], [1.555, 4.389, 10.996], [7.268, 7.373, 5.914], [4.265, 6.544, 6.596], [6.468, 5.82, 14.569], [5.257, 3.793, 6.608], [1.049, 0.831, 7.746], [7.784, 5.857, 13.609], [5.643, 7.14, 5.954], [7.098, 10.354, 5.678], [4.944, 0.932, 12.31], [4.024, 8.187, 10.137], [0.276, 7.023, 7.282], [9.357, 9.968, 10.724], [7.729, 4.66, 12.495], [0.267, 2.866, 9.216], [8.124, 0.929, 5.016], [6.887, 8.106, 11.71], [2.259, 10.0, 20.224], [0.388, 1.888, 23.553], [0.389, 7.143, 23.551], [5.641, 3.041, 23.975], [2.037, 4.671, 20.296], [8.795, 10.421, 16.172], [9.142, 8.293, 23.976], [9.14, 9.728, 22.447], [0.516, 0.298, 19.813], [9.084, 10.034, 20.289], [2.134, 8.291, 23.977], [7.388, 7.144, 23.556], [7.388, 0.639, 21.967], [3.888, 0.639, 21.964], [2.139, 4.477, 22.454], [5.639, 8.292, 23.984], [9.139, 5.85, 23.925], [5.694, 4.91, 20.195], [3.941, 1.866, 14.812], [3.87, 8.53, 18.434], [8.82, 8.476, 18.508], [5.406, 3.624, 18.525], [7.199, 0.503, 19.85], [6.953, 7.463, 18.691], [7.392, 3.365, 22.16], [3.889, 5.89, 21.969], [0.392, 5.882, 21.972], [3.763, 2.236, 18.828], [0.39, 3.356, 22.162], [3.888, 7.141, 23.556], [5.636, 0.601, 23.921], [2.138, 9.726, 22.446], [9.148, 4.62, 20.364], [0.389, 8.606, 22.153], [2.142, 5.849, 23.926], [5.64, 4.482, 22.45], [7.381, 4.63, 18.112], [3.923, 0.201, 18.91], [0.131, 9.503, 18.221], [5.638, 9.729, 22.452], [9.142, 4.479, 22.453], [7.557, 5.751, 19.751], [0.02, 10.18, 15.186], [1.166, 2.826, 16.662], [3.451, 2.257, 12.93], [5.558, 10.022, 20.212], [2.137, 3.038, 23.982], [7.808, 10.184, 18.069], [3.889, 3.364, 22.165], [1.587, 7.236, 19.09], [9.264, 7.07, 19.812], [1.995, 3.431, 18.392], [3.694, 4.761, 18.2], [9.138, 0.598, 23.92], [3.89, 8.612, 22.167], [0.388, 0.632, 21.968], [2.399, 0.108, 17.489], [6.565, 2.208, 19.345], [7.388, 5.891, 21.972], [0.77, 2.106, 19.316], [1.987, 8.614, 17.606], [9.139, 3.04, 23.98], [5.637, 5.85, 23.924], [9.138, 5.678, 14.534], [7.389, 1.895, 23.549], [5.061, 4.441, 14.873], [7.388, 8.613, 22.165], [2.137, 0.596, 23.918], [3.888, 1.891, 23.55], [0.353, 5.777, 19.854], [5.204, 0.17, 17.348], [2.13, 7.181, 13.72], [4.661, 2.543, 10.472], [8.874, 8.264, 16.534], [5.974, 1.404, 15.619], [3.823, 6.38, 12.052], [1.344, 7.25, 16.142], [7.103, 10.034, 15.272], [0.357, 4.767, 18.149], [9.254, 3.889, 16.72], [5.514, 3.4, 16.534], [3.774, 6.502, 19.723], [9.052, 2.624, 13.356], [3.469, 8.462, 15.843], [1.779, 1.202, 15.373], [3.754, 5.892, 15.374], [5.484, 8.071, 12.464], [5.753, 8.532, 16.738], [8.337, 1.846, 16.373], [10.117, 8.626, 10.25], [10.302, 7.882, 14.296], [0.15, 4.208, 12.846]]}, "structure_after_r2SCAN": {"cell_angstrom": [10.5, 10.5, 29.0], "elements": "O O O O O O Si O O O O Si O Si O O O O O O Si Si O O O Si O O Si Si O O Si O O O Si Si O O O Si O Si O Si O O O O O Si Si Si O O Si Si O Si O Si O Si O O O Si O O O Si O Hf Hf O O Hf O Hf Hf O O Hf O O Hf O O O O O Hf Hf Hf O O O O O O Hf O Hf O O O Hf O Hf O Hf Hf Hf O O Hf O O O O O O Hf O O O O O O O O Hf O O O Hf Hf O O Hf Hf O O O O Sm Nd O O O Nd O Nd O O Sm O O Nd O O Nd Nd", "tags": "01110010100100101010101110010100001011001011010001100111001001001101110112221122112222222111111122212222122211122111112121111222112112212122211111111111111111111111", "positions_angstrom": [[5.513, 0.102, 5.33], [9.483, 0.561, 9.501], [10.295, 6.606, 12.084], [6.526, 7.411, 10.202], [1.048, 9.253, 6.093], [4.401, 6.578, 8.218], [4.328, 3.801, 9.442], [0.268, 1.223, 5.288], [7.122, 2.354, 11.275], [9.171, 1.807, 7.274], [7.974, 6.078, 5.16], [2.74, 7.151, 14.989], [6.774, 4.021, 6.139], [9.333, 6.546, 7.902], [10.41, 0.088, 11.846], [2.059, 8.61, 8.407], [7.942, 9.446, 11.336], [5.366, 3.629, 8.22], [9.654, 6.305, 9.479], [2.837, 3.448, 8.78], [5.259, 7.615, 9.17], [8.251, 4.642, 5.939], [4.447, 5.134, 10.282], [7.908, 7.324, 12.777], [6.539, 3.106, 13.809], [6.03, 10.327, 8.344], [4.247, 4.987, 6.176], [6.144, 0.362, 9.872], [10.263, 1.562, 8.427], [2.463, 8.468, 9.91], [8.074, 7.434, 7.347], [4.642, 2.486, 5.921], [9.298, 1.867, 5.654], [9.106, 3.44, 5.217], [4.164, 4.29, 12.868], [2.879, 0.58, 5.828], [5.77, 1.488, 11.011], [0.035, 7.102, 10.6], [4.71, 0.629, 7.803], [7.489, 8.835, 5.233], [2.332, 0.501, 12.976], [4.408, 0.924, 6.213], [1.702, 7.155, 10.488], [1.496, 0.417, 11.627], [7.22, 0.104, 7.29], [7.62, 3.152, 12.605], [5.75, 8.758, 8.106], [9.016, 5.047, 7.328], [2.831, 7.26, 6.272], [1.881, 1.844, 10.857], [2.152, 9.8, 10.69], [1.318, 0.357, 6.209], [1.547, 7.996, 6.999], [1.64, 3.211, 9.878], [1.645, 2.947, 13.504], [1.538, 4.386, 10.935], [7.268, 7.373, 5.914], [4.265, 6.544, 6.596], [6.406, 5.789, 14.403], [5.257, 3.793, 6.608], [1.049, 0.831, 7.746], [7.752, 5.86, 13.515], [5.643, 7.14, 5.954], [7.098, 10.354, 5.678], [5.097, 1.058, 12.406], [4.041, 8.158, 10.137], [0.276, 7.023, 7.282], [9.381, 9.973, 10.713], [7.777, 4.775, 12.282], [0.231, 2.917, 9.139], [8.124, 0.929, 5.016], [6.912, 8.141, 11.698], [2.206, 9.961, 19.862], [0.347, 1.848, 23.18], [0.347, 7.103, 23.178], [5.6, 3.001, 23.602], [2.006, 4.635, 19.911], [8.754, 10.334, 15.835], [9.101, 8.253, 23.603], [9.098, 9.688, 22.074], [0.474, 0.276, 19.451], [9.051, 9.989, 19.916], [2.092, 8.251, 23.604], [7.347, 7.104, 23.183], [7.347, 0.599, 21.594], [3.846, 0.599, 21.592], [2.097, 4.437, 22.082], [5.598, 8.252, 23.611], [9.098, 5.81, 23.552], [5.638, 4.878, 19.824], [3.909, 2.251, 14.587], [3.875, 8.464, 18.195], [8.795, 8.419, 18.167], [5.35, 3.536, 18.201], [7.174, 0.446, 19.49], [6.91, 7.406, 18.319], [7.351, 3.325, 21.787], [3.847, 5.85, 21.596], [0.35, 5.842, 21.599], [3.694, 2.22, 18.508], [0.349, 3.316, 21.789], [3.847, 7.101, 23.183], [5.594, 0.561, 23.548], [2.096, 9.686, 22.073], [9.101, 4.573, 20.009], [0.347, 8.566, 21.78], [2.1, 5.808, 23.553], [5.599, 4.441, 22.077], [7.397, 4.566, 17.784], [3.91, 0.199, 18.629], [0.095, 9.463, 17.872], [5.597, 9.689, 22.079], [9.101, 4.439, 22.081], [7.511, 5.704, 19.391], [-0.021, 10.061, 14.854], [1.058, 2.855, 16.333], [3.397, 2.438, 12.652], [5.543, 9.975, 19.864], [2.095, 2.998, 23.61], [7.72, 10.081, 17.698], [3.848, 3.324, 21.792], [1.562, 7.196, 18.818], [9.215, 7.023, 19.471], [1.926, 3.434, 18.041], [3.666, 4.716, 17.795], [9.096, 0.558, 23.547], [3.848, 8.572, 21.794], [0.347, 0.592, 21.595], [2.37, 0.077, 17.232], [6.5, 2.146, 19.057], [7.346, 5.851, 21.599], [0.731, 2.08, 18.961], [1.992, 8.578, 17.377], [9.098, 3.0, 23.607], [5.595, 5.81, 23.551], [9.097, 5.565, 14.442], [7.348, 1.855, 23.176], [4.987, 4.351, 14.698], [7.346, 8.573, 21.792], [2.096, 0.556, 23.545], [3.846, 1.851, 23.178], [0.298, 5.739, 19.502], [5.138, 0.161, 17.026], [2.129, 7.234, 13.493], [4.578, 2.526, 10.493], [8.903, 8.151, 16.212], [5.93, 1.28, 15.081], [3.88, 6.448, 12.018], [1.358, 7.207, 15.918], [7.095, 9.844, 14.946], [0.275, 4.757, 17.799], [9.152, 3.845, 16.394], [5.618, 3.273, 16.273], [3.715, 6.39, 19.358], [9.072, 2.669, 13.049], [3.481, 8.454, 15.612], [1.748, 1.154, 15.139], [3.726, 5.881, 15.097], [5.502, 8.117, 12.433], [5.732, 8.53, 16.525], [8.332, 1.745, 15.99], [10.112, 8.625, 10.213], [10.295, 7.796, 14.202], [0.099, 4.279, 12.704]]}, "notes_on_the_results": {"known_limit": "Where our DFT code holds a lanthanide's 4f shell in the core, it uses pslibrary's PAW files with an added f projector. That projector was set by agreement with VASP, so a repeat in VASP isn't wholly independent. "}, "run_times": ["melt and quench of 2 cells with the learned potential PET-MAD, 64 runs (164 atoms): 2,916 to 4,838 s each on 4 vCPUs (AMD EPYC, Intel Xeon).", "r²SCAN relaxation in our DFT code, 128 runs (164 atoms): 154 to 1,115 s each on 16 vCPUs (AMD EPYC, Intel Xeon).", "HSE06 single point in our DFT code, 4 runs (164 atoms): 474 to 1,267 s each on 16 vCPUs (AMD EPYC, Intel Xeon)."]}